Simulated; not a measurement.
{"formula": "Cs3Ta2S11", "space_group": "P2_1/c", "property": "effective masses", "method": {"name": "r²SCAN+rVV10 without spin–orbit coupling or phonons, as the bare bands' conductivity masses, averaged over each edge's carriers at 300 K", "program": "The DFT code and BoltzTraP2 26.3.1"}, "notes": ["A carrier's mass is the harmonic mean over directions.", "The distance to the next band is the least at one k-point, among the states within 0.1 eV of the edge.", "A density-of-states mass gives the effective density of states at 300 K, and can lie under the conductivity mass where a band isn't parabolic.", "Coordinates of k are in the reciprocal axes of the conventional cell.", "The remaining notes are on the crystal's structure and ground state.", "The gap in r²SCAN+rVV10 is typically 20 to 30% too narrow, by our tests."], "caution": "Some of these results are doubtful; see the notes after them.", "values": {"electron_mass_mₑ": 7.4, "electron_masses_by_direction_mₑ": {"at 2° from a": 4.0, "along b": 7.3, "at 2° from the normal to the ab plane": 49}, "electron_density_of_states_mass_mₑ": 7.7, "effective_density_of_conduction_states_at_300_K_per_cm3": 5.4e+20, "conduction_bottom_at": "zone-boundary point k = (0, 0.5, 0.5)", "distance_to_the_next_conduction_band_eV": 0.0, "hole_mass_mₑ": 8.5, "hole_masses_by_direction_mₑ": {"along b": 4.2, "at 4° from c": 11, "at 4° from the normal to the bc plane": 42}, "hole_density_of_states_mass_mₑ": 5.0, "effective_density_of_valence_states_at_300_K_per_cm3": 2.8e+20, "valence_top_at": "Γ", "distance_to_the_next_valence_band_eV": 0.0}, "structure": {"cell": {"a": 12.031, "b": 8.124, "c": 19.533, "beta": 103.65}, "sites": [["Cs", "4e", 0.0075, 0.1788, 0.3374], ["Cs", "4e", 0.229, 0.1846, 0.1212], ["Cs", "4e", 0.4598, 0.1505, 0.3562], ["Ta", "4e", 0.1952, 0.7264, 0.9953], ["Ta", "4e", 0.2892, 0.6369, 0.3437], ["S", "4e", 0.0019, 0.124, 0.5138], ["S", "4e", 0.0816, 0.5203, 0.4566], ["S", "4e", 0.1077, 0.7279, 0.8446], ["S", "4e", 0.2069, 0.613, 0.784], ["S", "4e", 0.2288, 0.0734, 0.7714], ["S", "4e", 0.2532, 0.0518, 0.4712], ["S", "4e", 0.2532, 0.7452, 0.6114], ["S", "4e", 0.2537, 0.5023, 0.4543], ["S", "4e", 0.3686, 0.6351, 0.9619], ["S", "4e", 0.4734, 0.7077, 0.3191], ["S", "4e", 0.4834, 0.5658, 0.4094]], "relaxed_in": "r²SCAN+rVV10", "starting_structure": "a measured one from the Crystallography Open Database"}, "ground_state": {"method": "r²SCAN+rVV10", "program": "dft", "energy_above_hull_meV_per_atom": 0, "magnetic_order": "none"}, "notes_on_the_results": {"notes": ["Two bands meet at the conduction bottom, to within 5 meV.", "HSE06 puts the conduction bottom at zone-boundary point k = (0.5, 0, 0), so the electrons' masses may differ from these."], "on_the_method": {"known_error": "We have no test on bands as narrow as its electrons' and holes', whose masses depend strongly on the functional, and whose real carriers often hop as small polarons."}}, "run_times": {"this_property": ["r²SCAN+rVV10 single point with band energies, 6 runs (64 atoms, 9 k-points): from 20 s (bands at 1 k-point) to 9.2 min (bands at 320 k-points) on 16 vCPUs, summing to 24 min.", "BoltzTraP2, band interpolation and Boltzmann transport (64 atoms, 20 bands, 279 irreducible k-points): 4 s on 4 vCPUs (AMD EPYC).", "Together these used 6.3 vCPU-hours."]}}